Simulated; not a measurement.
{"formula": "Nd6N3S4Br", "space_group": "Pnma", "property": "orbital make-up of the electronic states", "method": {"name": "r²SCAN, with Löwdin's projections of the states", "program": "our DFT code", "known_error": "In our tests on 61 crystals, our DFT code and VASP agreed within 0.05 eV on a centre and 1 point on a share nine times in ten, but another choice of orbitals often changes a share by 10 to 60% of itself, and typically moves a centre by 0.1 eV, or by 0.3 for an early metal's d and 0.7 for a metal's p."}, "notes": ["Our DFT code projects the states on free atoms' orbitals, made orthogonal by Löwdin's method, and our own script averages over energy, so counts and shares are approximate.", "A shell's centre is the mean energy of the middle 80% of its filled states, over all its element's atoms, and its marks are the means around their 10% and 90% points. Its count includes its share of the bonds, so a formally empty shell has one too.", "What a shell has below the lowest energy that is counted, as in the 2s bands of N, O and F, is left out, so its count can be short.", "Energies are from the valence-band top, and states are counted down to −12 eV. A shell may have gaps between its marks, so its centre is a mean and needn't be a level. Weight in a distant band can pull a mark far out, and the centre too.", "The shares of the highest filled and the lowest empty state are means over any states that are degenerate with them. Those within 0.3 eV can differ, since a flatter band nearby can outweigh that state.", "The rest of the states lies in shells that aren't named, such as most elements' outer s, or in no orbital, as between the atoms. Most metals' empty p shells aren't projected on, so their neighbours' counts and shares take in part of that weight.", "The d shell of Nd is wide enough to take in part of the neighbours' states, so its weight in the filled states can be too high.", "These states are calculated without spin–orbit coupling, which would split Br 4p.", "The remaining notes are on the crystal's structure and ground state.", "Nd is calculated as trivalent, with its 4f electrons held in the core, so their moment and levels are left out. Its PAW file is pslibrary's, regenerated with an added f projector that was set by agreement with VASP.", "The gap in r²SCAN is typically 20 to 30% too narrow, by our tests."], "structure": {"cell": {"a": 11.513, "b": 4.023, "c": 27.334}, "sites": [["Nd", "4c", 0.0578, 0.25, 0.0781], ["Nd", "4c", 0.0616, 0.25, 0.8073], ["Nd", "4c", 0.0991, 0.25, 0.5354], ["Nd", "4c", 0.1247, 0.25, 0.2833], ["Nd", "4c", 0.2562, 0.25, 0.6709], ["Nd", "4c", 0.2519, 0.25, 0.9359], ["N", "4c", 0.3872, 0.25, 0.7377], ["N", "4c", 0.4015, 0.25, 0.986], ["N", "4c", 0.4389, 0.25, 0.6253], ["S", "4c", 0.2929, 0.25, 0.102], ["S", "4c", 0.3089, 0.25, 0.362], ["S", "4c", 0.3573, 0.25, 0.4941], ["S", "4c", 0.3641, 0.25, 0.2353], ["Br", "4c", 0.4614, 0.25, 0.8627]], "relaxed_in": "r²SCAN", "starting_structure": "a measured one from the Crystallography Open Database"}, "values": {"filled_shells": {"Nd 5d": {"electrons_per_atom": 1.7, "centre_eV": -2.41, "lower_mark_eV": -8.6, "upper_mark_eV": -0.8}, "N 2p": {"electrons_per_atom": 4.0, "centre_eV": -1.15, "lower_mark_eV": -2.3, "upper_mark_eV": -0.4}, "S 3p": {"electrons_per_atom": 4.7, "centre_eV": -2.29, "lower_mark_eV": -3.4, "upper_mark_eV": -0.9}, "Br 4p": {"electrons_per_atom": 5.4, "centre_eV": -3.41, "lower_mark_eV": -4.1, "upper_mark_eV": -1.7}}, "shares_within_0.3_eV_of_the_valence_band_top_percent": {"N 2p": 70, "S 3p": 15, "Nd 5d": 10, "the rest": 4}, "shares_within_0.3_eV_of_the_conduction_band_bottom_percent": {"Nd 5d": 76, "S 3p": 9, "N 2p": 5, "Br 4p": 1, "the rest": 10}, "shares_of_the_highest_filled_state_percent": {"N 2p": 78, "S 3p": 11, "Nd 5d": 6, "the rest": 5}, "shares_of_the_lowest_empty_state_percent": {"Nd 5d": 73, "S 3p": 12, "N 2p": 4, "Br 4p": 1, "the rest": 11}}, "ground_state": {"method": "r²SCAN", "program": "our DFT code", "energy_above_hull_meV_per_atom": 0, "magnetic_order_without_4f_moments": "none"}, "run_times": {"this_property": ["Our DFT code, r²SCAN single point with density of states (56 atoms, 54 k-points, 210-point k-mesh for the density of states): 8.9 min on 16 vCPUs (Intel Xeon)."]}}